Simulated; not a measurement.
{"film": "amorphous In–Ga–Zn oxide (In:Ga:Zn = 3:2:1)", "defect": "an oxygen vacancy", "method": "Plane-wave PAW DFT in VASP 6.6.1, with the potentials In_d, Ga_d_GW, Zn, O and H, at 450 eV, in a periodic amorphous cell of about 72 metal atoms, made self-consistent at the one k-point (¼, ¼, ¼). Each run begins with a rough one in PBEsol, which in a charged cell gives a BRMIX warning, as it starts from neutral atoms. Every run is a single point at a structure that r²SCAN relaxed in our DFT code, in a cell that a learned potential had quenched. A defect's structure is a minimum from a search about one site. It needn't be the lowest there, nor its charge the stable one. The cell has one defect for about 100 O, and a uniform background cancels any charge. Its O are matched to the perfect film's by the least movement, which also names any vacant site, and a distance from the defect is from the nearest of that site and its H. r²SCAN and LAK are meta-GGAs, and HSE06 is a screened hybrid. A shift is a core electron's binding energy, as XPS sees it, less its element's mean in the perfect cell. An initial-state shift has no hole, and is that of the depth of r²SCAN's 1s level, for the metals too. A shift with the hole comes from the cost in total energy of taking an electron from one atom's O 1s, In 3d, Ga 2p or Zn 2p shell and out of the cell, while the valence electrons relax, without spin, and the atoms and the other core electrons are held. That cost less the 1s level's depth is set against its mean over eight O, or two atoms of that metal, drawn at random from the perfect cell, and the difference is added to the initial-state shift. A defect's cell is aligned with the perfect one on the levels of the half of the atoms that lie furthest from the defect. The atoms described are any hydroxyl's O, the nearest metal to any H on metal and, where electrons are trapped, the nearby metal or pair of metals whose spheres gain most s electrons in r²SCAN. Beside an H, those must also match the metals that hold the electrons in our DFT code. If that leaves no O or no metal, the most changed one is added, which is that within 4 Å whose 1s level the defect moves most, up or down. In, Ga and Zn count as bonded to O within 2.65, 2.35 and 2.5 Å, and to H within 2.45, 2.2 and 2.25, and H to O within 1.3.", "film's_making": "The film is modelled by 8 cubic, periodic and stoichiometric cells of 174 atoms, with no surface and no hydrogen of their own. A learned potential cooled each from a melt, at 10 K/ps from 1,900 to 700 K, at no pressure. r²SCAN relaxed the cells to zero pressure, though a cube keeps a shear stress of about 1 GPa, and aged them: it put a vacancy (neutral, and +2) or a proton at each O, or a hydride beside each metal atom, relaxed, undid that and relaxed again, and kept any form that was over 0.04 eV lower with no O–O or metal–metal bond. A wider search can still find lower ones. A sputtered or ALD film isn't made so, and its structure may differ.", "known_errors": "An initial-state shift can have the wrong sign beside a defect: in our first 450 or so defects, r²SCAN's hole added 0.4 to 1.0 eV at a hydroxyl, and took 0.3 to 1.0 eV from a metal with trapped electrons, 0.2 ± 0.1 from a hydride's metal and 0.1 ± 0.2 from an O beside a vacancy. Beside a charged defect that was alone, with no free carriers, the shifts would be roughly 0.2 eV higher for each positive charge and lower for each negative one, which can be 100% of them, and that isn't added. The few drawn atoms leave the zero of the shifts with a hole unsure by about 0.04 eV, or 8% of a shift of 0.5 eV. In five defects' cells, a cutoff of 600 eV or four k-points moved r²SCAN's shifts by at most 0.01 eV, or 2% of their mean size. Between gases, such shifts were within about 5% of those of PySCF with all electrons, though each metal had only two or three gases. No larger cell was tried, and no second code has repeated a film.", "lab_check": "Against hydroxyls' measured O 1s shifts in eight crystalline hydroxides and oxyhydroxides, r²SCAN's were 14% (0.16 eV) off on average, mostly too small, which passes our bar of 25%. LAK's and HSE06's were 12% off. In amorphous InGaZnO₄, ZnGa₂O₄ and ZnAl₂O₄, seven separations of O 1s from a metal's line, less the same in that metal's own oxide, were 92% (0.23 eV) off in r²SCAN, which misses that bar, though the sources themselves scatter by 0.1 to 0.3 eV. The shifts of metal–metal bonds in GaSe and InSe had the right sign and were 33% too small, but are too few for a test. No shift at a vacancy or a hydride was checked.", "series": "XPS shifts: oxygen vacancies in amorphous In–Ga–Zn oxide (In:Ga:Zn = 3:2:1)", "cell": {"name": "cell 3, site 118", "atoms_with_no_defect": "In36 Ga24 Zn12 O102", "side_Å": 12.99, "film's_density_g/cm³": 6.15}, "charge": "+2", "metals_about_the_vacant_site_in_the_perfect_film": "InGaZn2", "atoms_within_4_Å_of_the_defect_or_described_below,_by_their_numbers_in_this_cell,_xyz_in_Å": "the vacant site: 0.00 0.00 0.00; Zn 70: -0.58 -0.27 2.19; Ga 52: -1.92 1.22 -0.16; O 122: -2.13 -0.24 0.91; O 132: 1.28 1.28 -1.62; O 172: -0.50 2.37 0.41; Zn 60: 0.36 -2.34 -0.72; O 116: 1.32 0.40 2.06; In 20: 1.69 1.94 0.63; O 128: 2.21 -1.75 -0.22; O 137: -1.52 1.37 -1.98; Zn 68: 2.69 -0.32 -1.47; O 152: 0.75 -1.80 -2.49; O 124: -1.38 -2.91 -0.36; In 22: 0.59 0.08 -3.32; O 109: -0.21 -2.20 2.60; In 0: 0.00 2.97 -1.76; O 127: 3.46 0.69 0.04; In 12: 3.14 -0.69 1.65; In 35: -3.22 -1.94 -0.35; O 155: -0.97 1.59 3.35", "atoms": [{"line": "O 1s of atom 122", "is": "the most changed O within 4 Å", "neighbours_(and_how_many_O_each_metal_has)": "Ga at 1.83 Å (4 O), Zn at 2.00 Å (5 O), In at 2.38 Å (6 O), In at 2.38 Å (5 O)", "from_the_defect_Å": 2.33, "in_the_perfect_film": "Ga at 1.90 Å (5 O), In at 2.15 Å (6 O), Zn at 2.20 Å (5 O), In at 2.27 Å (5 O)", "moved_from_there_Å": 0.28, "initial-state_shift_in_r²SCAN_eV": 0.53, "of_which_the_change_from_the_perfect_film_eV": 0.83, "shift_with_the_hole_eV": {"r²SCAN": 0.44, "LAK": 0.46, "HSE06": 0.45}}, {"line": "Zn 2p of atom 60", "is": "the most changed metal within 4 Å", "neighbours": "O at 1.87, 1.89 and 2.01 Å; nearest metal Zn at 3.18 Å", "from_the_defect_Å": 2.47, "in_the_perfect_film": "O at 1.92, 1.97, 1.97 and 2.14 Å; nearest metal Zn at 2.98 Å", "moved_from_there_Å": 0.52, "initial-state_shift_in_r²SCAN_eV": 0.9, "of_which_the_change_from_the_perfect_film_eV": 0.99, "shift_with_the_hole_eV": {"r²SCAN": 0.8, "LAK": 0.8, "HSE06": 0.85}}], "other_atoms_within_4_Å": {"columns": "the atom (and its neighbours), its distance from the defect in Å, its initial-state shift in r²SCAN, and the change in that from the perfect film, in eV", "rows": ["Zn 70 (5 O) 2.28 0.28 0.34", "Ga 52 (4 O, was 5 O) 2.28 0.34 0.33", "O 132 (In3Zn) 2.42 0.04 0.17", "O 172 (In3Ga) 2.46 0.49 0.34", "O 116 (In3Zn) 2.48 0.20 0.48", "In 20 (6 O) 2.65 0.34 0.35", "O 128 (InGaZn2) 2.82 0.57 0.36", "O 137 (InGa2, was In2Ga2) 2.85 0.44 0.08", "Zn 68 (4 O) 3.09 0.34 -0.03", "O 152 (In2Zn, was In2Zn2) 3.17 -0.30 -0.17", "O 124 (InZn2) 3.24 0.04 0.33", "In 22 (6 O) 3.37 -0.05 -0.01", "O 109 (Ga2Zn) 3.41 -0.09 -0.14", "In 0 (6 O) 3.45 0.38 0.16", "O 127 (In3Zn) 3.53 0.00 0.07", "In 12 (6 O) 3.61 -0.16 0.14", "In 35 (5 O) 3.77 0.46 0.40", "O 155 (In2GaZn) 3.83 0.15 0.17"]}, "initial-state_shifts_in_r²SCAN_of_the_cell's_101_O": {"mean_change_from_the_perfect_film_of_the_11_within_4_Å_eV": 0.23, "greatest_eV": {"here": 0.78, "at_the_same_sites_in_the_perfect_film": 0.74}, "number_over_+0.8_eV": {"here": 0, "at_the_same_sites_in_the_perfect_film": 0}}, "rough_addition_to_the_shifts_beside_the_defect_if_it_were_alone,_with_no_background_or_free_carriers,_as_a_point_charge_in_the_film's_calculated_static_permittivity_eV": 0.37, "mean_seconds_for_one_hole_on_16_vCPUs,_with_the_last_two_starting_from_r²SCAN's_orbitals": {"the start in PBEsol": 297, "r²SCAN": 490, "LAK": 600, "HSE06": 3196}, "run_times": ["r²SCAN ground state, with core levels and field gradients, in VASP, 2 runs (173 to 174 atoms): 821 to 928 s each on 16 vCPUs (AMD EPYC).", "single points with a core hole in r²SCAN, then LAK, then HSE06, in VASP, 2 runs (173 atoms): 4,010 to 5,159 s each on 16 vCPUs (AMD EPYC).", "LAK ground state, with core levels and field gradients, in VASP (173 atoms): 850 s on 16 vCPUs (AMD EPYC).", "HSE06 ground state, with core levels and field gradients, in VASP (173 atoms): 2,731 s on 16 vCPUs (AMD EPYC)."]}